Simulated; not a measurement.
{"formula": "K2AgNpCl8", "space_group": "P2/m", "property": "magnetic ground state among collinear orders", "method": {"name": "r²SCAN+rVV10", "program": "dft", "known_error": "On compounds of Ce, Yb and the actinides in our tests, it told rightly whether a magnet has a net moment or is an antiferromagnet in 29 of 41, and gave moments to 30 of 43 that have no magnetic order."}, "notes": ["The moments are spins alone, and a site's is that within a sphere whose radius is about 0.4 of its atom's shortest bond.", "A label such as Cl1 counts that element's sites, in the structure's order.", "The values with spin–orbit coupling rest on a further run, with no atom moved and the spins started along c. All the others leave it out. A small change in an actinide's spin doesn't show that the coupling matters little.", "A partly filled 5f shell has several states in r²SCAN, and a calculation can end in one that is up to 0.1 eV per atom above the lowest, with another gap and another ranking of the magnetic orders.", "The moments on neptunium are the spins alone, without the orbital moment, which opposes the spin and is usually as large or larger. The real moments on neptunium, and their order, may be quite different, or they may vanish.", "r²SCAN puts the filled 5f levels of neptunium too high and the empty ones too low, so the real gap may be much wider than r²SCAN's, as it was by 1.5 to 2 eV in our tests of three dioxides.", "The ground state's two gaps alone don't show whether spin–orbit coupling has inverted the bands.", "With spin–orbit coupling a gap in r²SCAN+rVV10 is usually too narrow, unless the bands are inverted, so it needn't be nearer the real one than the gap without."], "caution": "Some of these results are doubtful; see the notes after them.", "values": {"magnetic_order": "ferrimagnetic", "kind_of_order_is_decided_in_this_method": false, "net_moment_μB_per_formula_unit": 2.0, "magnetisation_T": 0.065, "site_moments_μB": {"Ag": -0.37, "Np": 2.8, "Cl1": -0.12, "Cl3": -0.06}, "with_spin_orbit": {"sizes_of_spin_moments_μB": {"Ag": 0.36, "Np": 2.65}, "net_spin_moment_μB_per_formula_unit": 1.88}, "without_it_on_the_same_k_points": {"sizes_of_spin_moments_μB": {"Ag": 0.37, "Np": 2.8}, "net_spin_moment_μB_per_formula_unit": 2.0}}, "structure": {"cell": {"a": 6.53, "b": 8.268, "c": 6.681, "beta": 93.55}, "sites": [["K", "2i", 0, 0.2375, 0], ["Ag", "1g", 0.5, 0, 0.5], ["Np", "1h", 0.5, 0.5, 0.5], ["Cl", "2m", 0.3074, 0, 0.1878], ["Cl", "2n", 0.2906, 0.5, 0.1594], ["Cl", "4o", 0.266, 0.2672, 0.6241]], "relaxed_in": "r²SCAN+rVV10", "starting_structure": "a calculated one from the Alexandria database"}, "ground_state": {"method": "r²SCAN+rVV10", "program": "dft", "energy_above_hull_meV_per_atom": 79}, "notes_on_the_results": {"notes": ["By their coarse meshes of k-points, the list's energies can be several meV off.", "The crystal's relaxation moved far from the starting structure.", "The magnetic order is undecided, since the lowest states are too close to rank with confidence. One of them has opposed spins and no net moment, and the values are for another.", "This is the lowest state found from 18 collinear starts. The list's distances and energies, per Np, are from rougher runs with fewer k-points, on the structure relaxed from parallel spins. With the full k-points, and relaxed only where that promised a gain, the lowest of them no longer lies lower. Some spins of a parallel start turned over by themselves, so there is no relaxed parallel state to compare with. The list leaves out further states, from +0.5 up."]}}